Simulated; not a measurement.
{"material": "amorphous Hf₀.₇Ta₀.₃O₂.₁₅ on Ge", "family": "amorphous insulators on silicon, germanium and other cubic channels", "design": {"channel": "Ge", "host": "Hf", "guest": "Ta", "share": 0.3, "nitrogen": 0}, "what": "one periodic stack of amorphous Hf₀.₇Ta₀.₃O₂.₁₅ and Ge(001), with two interfaces", "formula": "Hf28Ta12Ge88O102", "method": "A stack is periodic, with two abrupt interfaces on Ge(001), and has no native oxide, interlayer, hydrogen or fixed charge. The insulator has just enough extra anions to take the electrons of the faces' cut bonds. The insulator was melted and quenched between the faces by the learned potential PET-MAD, with every mass set to 25 u, under restraints that keep the channel whole, its back bonds free of anions, the anions apart and the film unpolarised. Then r²SCAN relaxed it for up to about eight steps at one k-point, with the channel's inner planes held, and lined up the two sides by the potentials at their atoms. The insulator's edges are medians over 6 cells of the glass alone, which PET-MAD quenched and r²SCAN relaxed. They are from PBE0 with 1/ε∞ of exact exchange, in one snapshot of PET-MAD's zero-point and 300 K vibrations. The channel's edges are HSE06's at r²SCAN's lattice, with the valence edge raised as spin–orbit coupling raises r²SCAN's. The code is our DFT code, but for the channel's lattice and spin–orbit shift and the glass's ε∞, which are VASP's.", "check_against_measurements": {"summary": "This method failed its check, against internal photoemission from one group on 12 channels and photoemission from seven groups on silicon. Between channels, a change in the insulator's conduction edge over the channel's valence edge was 0.68 eV off (root mean square), where 0.5 was allowed and predicting no change gives 0.70. A change of insulator was 0.69 eV off for electrons, against 0.64, and 0.87 for holes, against 0.92. Without silica, both were about twice as far off as predicting no change. Against internal photoemission, the conduction edges of insulators other than silica lay 0.5 eV too low on silicon, on average, and 0.5 eV too high on germanium. Barriers for holes were 0.7 eV too high on average, and Al₂O₃'s and HfO₂'s on silicon 0.9 to 2.3 eV too high. Nine of the alloy channels weren't compared, SiGe among them. The channel's gap, which the barrier for electrons subtracts, is unchecked, as are the density, the permittivity and the bonds.", "properties": {}}, "caveats": ["The potential feels no long-range field, and it sets where the ions near the interface end up, and so the interface's dipole. Melting eight pairs again in r²SCAN moved their mean barriers by up to 0.7 eV, and the standard errors leave that out.", "A stack has a gap if r²SCAN gives it over 0.3 eV at its one k-point. The others are averaged in, and the mean is unsound if they are the majority.", "By our own rule, a cell is partly crystallised if its cations' strongest Bragg peak is over half a perfect crystal's. Glassy ones have 0.15 to 0.4 of it, and some lie between.", "The hybrid's gaps of these glasses can miss those of real films by about 2 eV either way. Silica's is 9.9 eV against a measured 8.9 (Afanas'ev and Stesmans, 2000)."], "against_photoemission": "This very pair wasn't compared. In the check's HfO₂ on Ge, the insulator's conduction edge over the channel's valence edge is 0.52 eV above one group's measured value, and the barrier for holes is within 0.1 eV of what follows from that group's gap of the insulator. This design may miss by another amount.", "this_stack": {"electron_barrier_ev": 1.767, "hole_barrier_ev": 3.373, "r2scan_gap_at_one_k_point_ev": 0.751}, "mean_of_all_stacks": {"electron_barrier_ev": 2.142, "hole_barrier_ev": 2.997, "percent_with_a_gap": 100.0}, "partly_crystallised": false, "strongest_bragg_peak_of_the_cations": 0.279, "mean_atom_of_the_channel_faces": {"bonds_to_insulator_anions": 2.125, "bonds_to_insulator_cations": 0.062, "bonds_along_the_face": 0.0, "share_with_under_four_bonds": 0.0}, "largest_force_left_ev_angstrom": 0.13, "quench_ps": 13.8, "structure_from_learned_potential": {"lattice_angstrom": [[11.361, 0.0, 0.0], [0.0, 11.361, 0.0], [0.0, 0.0, 33.31]], "sites_fractional": [["Ge", 0.0436, 0.0405, 0.4351], ["Ge", 0.2487, 0.2473, 0.4173], ["Ge", 0.9837, 0.4723, 0.4232], ["Ge", 0.2707, 0.7656, 0.425], ["Ge", 0.4744, 0.9779, 0.4251], ["Ge", 0.7689, 0.2723, 0.4234], ["Ge", 0.4599, 0.4559, 0.4245], ["Ge", 0.7725, 0.769, 0.4294], ["Ge", 0.1205, 0.372, 0.3787], ["Ge", 0.3764, 0.1179, 0.3803], ["Ge", 0.1242, 0.8833, 0.3881], ["Ge", 0.3736, 0.619, 0.384], ["Ge", 0.6208, 0.3717, 0.3827], ["Ge", 0.8849, 0.1211, 0.388], ["Ge", 0.6246, 0.8701, 0.3866], ["Ge", 0.8751, 0.6242, 0.3862], ["Ge", 0.9948, 0.2444, 0.3402], ["Ge", 0.2463, 0.9962, 0.3407], ["Ge", 0.0004, 0.7529, 0.344], ["Ge", 0.2483, 0.5008, 0.3403], ["Ge", 0.5001, 0.2469, 0.3401], ["Ge", 0.7514, 0.999, 0.3444], ["Ge", 0.5015, 0.7466, 0.3425], ["Ge", 0.7475, 0.503, 0.3423], ["Ge", 0.125, 0.125, 0.2984], ["Ge", 0.375, 0.375, 0.2984], ["Ge", 0.125, 0.625, 0.2984], ["Ge", 0.375, 0.875, 0.2984], ["Ge", 0.625, 0.125, 0.2984], ["Ge", 0.875, 0.375, 0.2984], ["Ge", 0.625, 0.625, 0.2984], ["Ge", 0.875, 0.875, 0.2984], ["Ge", 0.0, 0.0, 0.2558], ["Ge", 0.25, 0.25, 0.2558], ["Ge", 0.0, 0.5, 0.2558], ["Ge", 0.25, 0.75, 0.2558], ["Ge", 0.5, 0.0, 0.2558], ["Ge", 0.75, 0.25, 0.2558], ["Ge", 0.5, 0.5, 0.2558], ["Ge", 0.75, 0.75, 0.2558], ["Ge", 0.125, 0.375, 0.2132], ["Ge", 0.375, 0.125, 0.2132], ["Ge", 0.125, 0.875, 0.2132], ["Ge", 0.375, 0.625, 0.2132], ["Ge", 0.625, 0.375, 0.2132], ["Ge", 0.875, 0.125, 0.2132], ["Ge", 0.625, 0.875, 0.2132], ["Ge", 0.875, 0.625, 0.2132], ["Ge", 0.0, 0.25, 0.1705], ["Ge", 0.25, 0.0, 0.1705], ["Ge", 0.0, 0.75, 0.1705], ["Ge", 0.25, 0.5, 0.1705], ["Ge", 0.5, 0.25, 0.1705], ["Ge", 0.75, 0.0, 0.1705], ["Ge", 0.5, 0.75, 0.1705], ["Ge", 0.75, 0.5, 0.1705], ["Ge", 0.125, 0.125, 0.1279], ["Ge", 0.375, 0.375, 0.1279], ["Ge", 0.125, 0.625, 0.1279], ["Ge", 0.375, 0.875, 0.1279], ["Ge", 0.625, 0.125, 0.1279], ["Ge", 0.875, 0.375, 0.1279], ["Ge", 0.625, 0.625, 0.1279], ["Ge", 0.875, 0.875, 0.1279], ["Ge", 0.9977, 0.0059, 0.0844], ["Ge", 0.2559, 0.2415, 0.0827], ["Ge", 0.0004, 0.499, 0.0869], ["Ge", 0.2594, 0.7497, 0.083], ["Ge", 0.4962, 0.0021, 0.0813], ["Ge", 0.7498, 0.2521, 0.0834], ["Ge", 0.509, 0.499, 0.0845], ["Ge", 0.7466, 0.7504, 0.0848], ["Ge", 0.1253, 0.3738, 0.0457], ["Ge", 0.369, 0.1161, 0.032], ["Ge", 0.1279, 0.8815, 0.044], ["Ge", 0.3941, 0.6239, 0.0395], ["Ge", 0.6348, 0.3831, 0.0398], ["Ge", 0.8754, 0.1322, 0.0399], ["Ge", 0.6182, 0.8686, 0.0397], ["Ge", 0.876, 0.6214, 0.0455], ["Ge", 0.0199, 0.2489, 0.9976], ["Ge", 0.1985, 0.0036, 0.9861], ["Ge", 0.0324, 0.7241, 0.0071], ["Ge", 0.2489, 0.5004, 0.005], ["Ge", 0.4846, 0.2793, 0.9981], ["Ge", 0.771, 0.9756, 0.0034], ["Ge", 0.4903, 0.7595, 0.9855], ["Ge", 0.7765, 0.4972, 0.9914], ["Hf", 0.217, 0.6824, 0.9335], ["O", 0.2113, 0.7914, 0.6486], ["O", 0.7898, 0.8389, 0.91], ["O", 0.1439, 0.9394, 0.9388], ["O", 0.4836, 0.2697, 0.5165], ["O", 0.1815, 0.6569, 0.9994], ["O", 0.1001, 0.5569, 0.7303], ["O", 0.5486, 0.9981, 0.7086], ["O", 0.9896, 0.5868, 0.8198], ["O", 0.5756, 0.6572, 0.6462], ["O", 0.9749, 0.6898, 0.6149], ["Hf", 0.0683, 0.2092, 0.7851], ["Hf", 0.8538, 0.376, 0.6632], ["O", 0.6125, 0.5481, 0.7247], ["O", 0.3702, 0.6716, 0.7078], ["O", 0.8513, 0.509, 0.7067], ["O", 0.9542, 0.0258, 0.7776], ["O", 0.3712, 0.384, 0.9802], ["Hf", 0.5503, 0.4772, 0.6279], ["O", 0.8715, 0.3777, 0.4404], ["Ta", 0.6502, 0.3236, 0.9104], ["O", 0.454, 0.7302, 0.8539], ["O", 0.7002, 0.3832, 0.8585], ["O", 0.769, 0.2466, 0.7858], ["O", 0.1934, 0.4953, 0.9512], ["O", 0.1052, 0.6269, 0.5509], ["O", 0.4953, 0.7616, 0.7733], ["Hf", 0.001, 0.4909, 0.9255], ["O", 0.6975, 0.2413, 0.4684], ["O", 0.7968, 0.4796, 0.7821], ["Hf", 0.2453, 0.5081, 0.698], ["O", 0.2156, 0.9019, 0.7265], ["O", 0.7982, 0.0105, 0.8479], ["O", 0.6013, 0.1658, 0.8791], ["Ta", 0.4551, 0.4264, 0.521], ["O", 0.5581, 0.2989, 0.6319], ["O", 0.5092, 0.0436, 0.4708], ["O", 0.7641, 0.929, 0.7644], ["O", 0.8043, 0.2777, 0.6136], ["O", 0.958, 0.3907, 0.8754], ["O", 0.1075, 0.6017, 0.8884], ["Hf", 0.7213, 0.0383, 0.9039], ["O", 0.636, 0.145, 0.5636], ["O", 0.0159, 0.9248, 0.6282], ["O", 0.7133, 0.6331, 0.9723], ["Ta", 0.4746, 0.6168, 0.7495], ["Hf", 0.7277, 0.6438, 0.6857], ["O", 0.0291, 0.8552, 0.8716], ["Hf", 0.8453, 0.3697, 0.8265], ["O", 0.2144, 0.3204, 0.8069], ["O", 0.7274, 0.5011, 0.644], ["O", 0.6243, 0.0539, 0.797], ["Hf", 0.3386, 0.409, 0.9188], ["O", 0.5042, 0.5397, 0.8048], ["Hf", 0.1725, 0.5704, 0.5028], ["O", 0.1275, 0.1291, 0.8898], ["O", 0.2485, 0.7952, 0.8863], ["Hf", 0.9511, 0.5734, 0.7578], ["O", 0.7724, 0.7991, 0.6457], ["O", 0.7898, 0.2134, 0.9074], ["Ta", 0.2526, 0.9866, 0.7749], ["O", 0.3544, 0.0013, 0.873], ["Hf", 0.6123, 0.9038, 0.6637], ["O", 0.9328, 0.4966, 0.9807], ["Ta", 0.7293, 0.6838, 0.9179], ["O", 0.2307, 0.6992, 0.4704], ["O", 0.3291, 0.6659, 0.5961], ["Hf", 0.4329, 0.8419, 0.8975], ["O", 0.4024, 0.5077, 0.6559], ["O", 0.7421, 0.4148, 0.9454], ["O", 0.564, 0.2497, 0.9542], ["O", 0.0093, 0.384, 0.7928], ["O", 0.1817, 0.0843, 0.8208], ["Hf", 0.2605, 0.2207, 0.8612], ["O", 0.1203, 0.1373, 0.9833], ["Ta", 0.919, 0.8656, 0.7511], ["Hf", 0.6946, 0.3752, 0.7459], ["O", 0.9347, 0.1953, 0.8324], ["O", 0.3469, 0.3543, 0.442], ["O", 0.9139, 0.0434, 0.9176], ["Ta", 0.8998, 0.8271, 0.6095], ["O", 0.7659, 0.7637, 0.4835], ["O", 0.154, 0.1525, 0.4466], ["Hf", 0.1082, 0.721, 0.8352], ["O", 0.5271, 0.4794, 0.5677], ["O", 0.7451, 0.0158, 0.5018], ["O", 0.6962, 0.043, 0.6399], ["O", 0.5399, 0.3279, 0.7635], ["Hf", 0.4021, 0.3751, 0.7953], ["O", 0.5108, 0.5004, 0.4737], ["Hf", 0.9663, 0.2043, 0.898], ["O", 0.8673, 0.6021, 0.9088], ["Ta", 0.6706, 0.1892, 0.6152], ["O", 0.4058, 0.2086, 0.8233], ["O", 0.5214, 0.4424, 0.9073], ["O", 0.3762, 0.8681, 0.4421], ["O", 0.2394, 0.3382, 0.701], ["O", 0.9874, 0.909, 0.7031], ["O", 0.1994, 0.8707, 0.8136], ["O", 0.6446, 0.6175, 0.8751], ["Hf", 0.4035, 0.7083, 0.6468], ["O", 0.8915, 0.8867, 0.986], ["Hf", 0.1757, 0.9614, 0.872], ["O", 0.1618, 0.5344, 0.6462], ["O", 0.0513, 0.5056, 0.4688], ["O", 0.3621, 0.5962, 0.9089], ["O", 0.3573, 0.807, 0.9567], ["Hf", 0.5766, 0.9142, 0.7572], ["O", 0.377, 0.4317, 0.8527], ["O", 0.9975, 0.9974, 0.4846], ["O", 0.0134, 0.3133, 0.6562], ["O", 0.2202, 0.5973, 0.8183], ["O", 0.8528, 0.7179, 0.731], ["O", 0.36, 0.2406, 0.9077], ["Hf", 0.9598, 0.8782, 0.9292], ["O", 0.5733, 0.9422, 0.8803], ["O", 0.745, 0.2896, 0.6978], ["O", 0.4139, 0.9849, 0.7842], ["Ta", 0.4853, 0.5707, 0.8632], ["O", 0.0352, 0.7231, 0.9516], ["O", 0.1983, 0.127, 0.7482], ["O", 0.5613, 0.7599, 0.936], ["Hf", 0.1585, 0.6548, 0.607], ["Hf", 0.1197, 0.2235, 0.6904], ["O", 0.296, 0.4579, 0.5226], ["O", 0.0145, 0.7711, 0.7818], ["O", 0.8789, 0.86, 0.5538], ["Hf", 0.5037, 0.0731, 0.8419], ["Ta", 0.1365, 0.9179, 0.6748], ["O", 0.8761, 0.8859, 0.4359], ["Ta", 0.8016, 0.0797, 0.7997], ["O", 0.1812, 0.3691, 0.8847], ["O", 0.1771, 0.0694, 0.6636], ["Hf", 0.1226, 0.463, 0.835], ["O", 0.3533, 0.4928, 0.7516], ["O", 0.6904, 0.0227, 0.9614], ["O", 0.6353, 0.7884, 0.7108], ["Ta", 0.8573, 0.9056, 0.4971], ["Hf", 0.61, 0.1409, 0.5039], ["O", 0.9991, 0.2267, 0.7324], ["O", 0.0041, 0.3053, 0.9468], ["O", 0.4652, 0.8693, 0.6384]]}, "structure_after_r2scan": {"lattice_angstrom": [[11.361, 0.0, 0.0], [0.0, 11.361, 0.0], [0.0, 0.0, 33.31]], "sites_fractional": [["Ge", 0.0427, 0.0418, 0.4344], ["Ge", 0.2479, 0.2469, 0.4171], ["Ge", 0.9823, 0.4733, 0.4229], ["Ge", 0.2714, 0.766, 0.4255], ["Ge", 0.4734, 0.9776, 0.4245], ["Ge", 0.7681, 0.2745, 0.4232], ["Ge", 0.4596, 0.4568, 0.4242], ["Ge", 0.7743, 0.7723, 0.4275], ["Ge", 0.12, 0.3728, 0.379], ["Ge", 0.3761, 0.1182, 0.3803], ["Ge", 0.1252, 0.8837, 0.389], ["Ge", 0.3722, 0.6195, 0.3844], ["Ge", 0.6201, 0.3722, 0.3828], ["Ge", 0.8844, 0.1231, 0.3888], ["Ge", 0.6242, 0.8716, 0.3863], ["Ge", 0.8762, 0.6257, 0.3859], ["Ge", 0.9948, 0.2447, 0.3399], ["Ge", 0.2462, 0.9959, 0.3404], ["Ge", 0.0018, 0.7543, 0.3435], ["Ge", 0.2481, 0.5007, 0.34], ["Ge", 0.5001, 0.2471, 0.3397], ["Ge", 0.7525, 0.0002, 0.3439], ["Ge", 0.5012, 0.7467, 0.342], ["Ge", 0.7479, 0.5034, 0.3419], ["Ge", 0.125, 0.125, 0.2984], ["Ge", 0.375, 0.375, 0.2984], ["Ge", 0.125, 0.625, 0.2984], ["Ge", 0.375, 0.875, 0.2984], ["Ge", 0.625, 0.125, 0.2984], ["Ge", 0.875, 0.375, 0.2984], ["Ge", 0.625, 0.625, 0.2984], ["Ge", 0.875, 0.875, 0.2984], ["Ge", 0.0, 0.0, 0.2558], ["Ge", 0.25, 0.25, 0.2558], ["Ge", 0.0, 0.5, 0.2558], ["Ge", 0.25, 0.75, 0.2558], ["Ge", 0.5, 0.0, 0.2558], ["Ge", 0.75, 0.25, 0.2558], ["Ge", 0.5, 0.5, 0.2558], ["Ge", 0.75, 0.75, 0.2558], ["Ge", 0.125, 0.375, 0.2132], ["Ge", 0.375, 0.125, 0.2132], ["Ge", 0.125, 0.875, 0.2132], ["Ge", 0.375, 0.625, 0.2132], ["Ge", 0.625, 0.375, 0.2132], ["Ge", 0.875, 0.125, 0.2132], ["Ge", 0.625, 0.875, 0.2132], ["Ge", 0.875, 0.625, 0.2132], ["Ge", 0.0, 0.25, 0.1705], ["Ge", 0.25, 0.0, 0.1705], ["Ge", 0.0, 0.75, 0.1705], ["Ge", 0.25, 0.5, 0.1705], ["Ge", 0.5, 0.25, 0.1705], ["Ge", 0.75, 0.0, 0.1705], ["Ge", 0.5, 0.75, 0.1705], ["Ge", 0.75, 0.5, 0.1705], ["Ge", 0.125, 0.125, 0.1279], ["Ge", 0.375, 0.375, 0.1279], ["Ge", 0.125, 0.625, 0.1279], ["Ge", 0.375, 0.875, 0.1279], ["Ge", 0.625, 0.125, 0.1279], ["Ge", 0.875, 0.375, 0.1279], ["Ge", 0.625, 0.625, 0.1279], ["Ge", 0.875, 0.875, 0.1279], ["Ge", 0.997, 0.006, 0.0851], ["Ge", 0.2532, 0.2415, 0.0831], ["Ge", 0.9974, 0.5011, 0.0876], ["Ge", 0.258, 0.7504, 0.0833], ["Ge", 0.4946, 0.0017, 0.082], ["Ge", 0.7478, 0.2519, 0.0844], ["Ge", 0.5087, 0.4991, 0.0849], ["Ge", 0.7457, 0.7501, 0.0855], ["Ge", 0.1178, 0.3713, 0.0467], ["Ge", 0.3669, 0.1152, 0.0329], ["Ge", 0.1224, 0.8785, 0.0446], ["Ge", 0.3887, 0.6201, 0.0401], ["Ge", 0.6322, 0.3807, 0.0404], ["Ge", 0.8714, 0.13, 0.0407], ["Ge", 0.6144, 0.8663, 0.0407], ["Ge", 0.8689, 0.6188, 0.0459], ["Ge", 0.0163, 0.2446, 0.9991], ["Ge", 0.1927, 0.0027, 0.9887], ["Ge", 0.0256, 0.7222, 0.0097], ["Ge", 0.2404, 0.4981, 0.0076], ["Ge", 0.4791, 0.2779, 0.0011], ["Ge", 0.7655, 0.9741, 0.0054], ["Ge", 0.4839, 0.7554, 0.9879], ["Ge", 0.7722, 0.4938, 0.9939], ["Hf", 0.2088, 0.6771, 0.936], ["O", 0.2004, 0.7935, 0.6497], ["O", 0.782, 0.8336, 0.9124], ["O", 0.135, 0.9414, 0.9413], ["O", 0.4832, 0.272, 0.5166], ["O", 0.1729, 0.6521, 0.0019], ["O", 0.0896, 0.5527, 0.7326], ["O", 0.5477, 0.0018, 0.711], ["O", 0.98, 0.5847, 0.822], ["O", 0.5646, 0.6569, 0.6487], ["O", 0.9689, 0.6951, 0.6154], ["Hf", 0.0594, 0.2072, 0.7866], ["Hf", 0.8433, 0.3759, 0.6636], ["O", 0.6037, 0.5475, 0.7267], ["O", 0.3585, 0.6699, 0.7102], ["O", 0.8392, 0.5038, 0.709], ["O", 0.9446, 0.0215, 0.779], ["O", 0.3664, 0.3815, 0.9827], ["Hf", 0.5392, 0.4786, 0.6284], ["O", 0.8708, 0.3792, 0.4406], ["Ta", 0.642, 0.3185, 0.9132], ["O", 0.4451, 0.7249, 0.8566], ["O", 0.6888, 0.3766, 0.8601], ["O", 0.7599, 0.242, 0.7866], ["O", 0.187, 0.4904, 0.9538], ["O", 0.1042, 0.6247, 0.5516], ["O", 0.4881, 0.7581, 0.7752], ["Hf", 0.9934, 0.4833, 0.9268], ["O", 0.697, 0.2447, 0.4688], ["O", 0.7864, 0.4767, 0.7843], ["Hf", 0.2372, 0.5068, 0.6998], ["O", 0.2017, 0.9012, 0.7279], ["O", 0.7923, 0.0087, 0.8501], ["O", 0.5893, 0.1604, 0.8821], ["Ta", 0.4533, 0.4281, 0.5206], ["O", 0.5486, 0.3008, 0.6322], ["O", 0.5088, 0.0475, 0.4696], ["O", 0.7547, 0.9234, 0.7673], ["O", 0.7954, 0.2801, 0.6137], ["O", 0.9483, 0.3858, 0.8767], ["O", 0.0978, 0.5984, 0.8909], ["Hf", 0.7109, 0.0322, 0.9057], ["O", 0.6315, 0.1464, 0.5636], ["O", 0.0024, 0.9289, 0.6299], ["O", 0.7038, 0.6267, 0.9737], ["Ta", 0.4651, 0.6135, 0.7518], ["Hf", 0.7168, 0.6437, 0.6869], ["O", 0.022, 0.8508, 0.8743], ["Hf", 0.8331, 0.3646, 0.828], ["O", 0.2048, 0.3191, 0.809], ["O", 0.7171, 0.5024, 0.6452], ["O", 0.6155, 0.0489, 0.7998], ["Hf", 0.3322, 0.4037, 0.9219], ["O", 0.4932, 0.5373, 0.8066], ["Hf", 0.171, 0.5703, 0.5028], ["O", 0.1178, 0.1268, 0.891], ["O", 0.2403, 0.7923, 0.8896], ["Hf", 0.9405, 0.5702, 0.7596], ["O", 0.7618, 0.7996, 0.6458], ["O", 0.7798, 0.2076, 0.909], ["Ta", 0.242, 0.9837, 0.7761], ["O", 0.3455, 0.9964, 0.8749], ["Hf", 0.6056, 0.907, 0.6655], ["O", 0.9281, 0.4881, 0.9815], ["Ta", 0.721, 0.6784, 0.9199], ["O", 0.2306, 0.7001, 0.4713], ["O", 0.323, 0.6684, 0.5988], ["Hf", 0.4237, 0.8373, 0.8998], ["O", 0.3934, 0.5061, 0.6583], ["O", 0.7355, 0.408, 0.9479], ["O", 0.5549, 0.2454, 0.9564], ["O", 0.9983, 0.3816, 0.7945], ["O", 0.1722, 0.0813, 0.8224], ["Hf", 0.2514, 0.2197, 0.8632], ["O", 0.1266, 0.1425, 0.9863], ["Ta", 0.9088, 0.8612, 0.7526], ["Hf", 0.6879, 0.3739, 0.7464], ["O", 0.9249, 0.1922, 0.8337], ["O", 0.3465, 0.3549, 0.4416], ["O", 0.9053, 0.0396, 0.9201], ["Ta", 0.8896, 0.83, 0.6094], ["O", 0.767, 0.766, 0.4817], ["O", 0.153, 0.1531, 0.4467], ["Hf", 0.0977, 0.7184, 0.837], ["O", 0.52, 0.4832, 0.5684], ["O", 0.7419, 0.0178, 0.5012], ["O", 0.686, 0.0464, 0.6405], ["O", 0.5334, 0.3296, 0.7652], ["Hf", 0.3936, 0.3713, 0.797], ["O", 0.5103, 0.5012, 0.4737], ["Hf", 0.9558, 0.1981, 0.8992], ["O", 0.8592, 0.5966, 0.9116], ["Ta", 0.6614, 0.1918, 0.6152], ["O", 0.3968, 0.2045, 0.825], ["O", 0.5139, 0.4388, 0.9102], ["O", 0.3774, 0.8677, 0.4428], ["O", 0.2297, 0.3373, 0.7029], ["O", 0.9762, 0.9058, 0.7046], ["O", 0.1896, 0.868, 0.8156], ["O", 0.6362, 0.612, 0.8771], ["Hf", 0.3939, 0.711, 0.6498], ["O", 0.8849, 0.8834, 0.9883], ["Hf", 0.1675, 0.9584, 0.8739], ["O", 0.1537, 0.5381, 0.6482], ["O", 0.0506, 0.5081, 0.4685], ["O", 0.3527, 0.5898, 0.9104], ["O", 0.3498, 0.8009, 0.9593], ["Hf", 0.568, 0.9121, 0.7587], ["O", 0.3725, 0.4235, 0.8549], ["O", 0.9953, 0.9989, 0.484], ["O", 0.0044, 0.3147, 0.6579], ["O", 0.2109, 0.5943, 0.8212], ["O", 0.8431, 0.7138, 0.7321], ["O", 0.3498, 0.2354, 0.9099], ["Hf", 0.9516, 0.8752, 0.9315], ["O", 0.5647, 0.9369, 0.882], ["O", 0.7365, 0.2871, 0.698], ["O", 0.4037, 0.9812, 0.7847], ["Ta", 0.4769, 0.5651, 0.8654], ["O", 0.0288, 0.722, 0.9542], ["O", 0.1898, 0.1263, 0.7503], ["O", 0.5535, 0.7553, 0.9383], ["Hf", 0.1514, 0.6555, 0.6078], ["Hf", 0.11, 0.2236, 0.6916], ["O", 0.2936, 0.4574, 0.522], ["O", 0.0036, 0.767, 0.7836], ["O", 0.8752, 0.8619, 0.5536], ["Hf", 0.4938, 0.0693, 0.8442], ["Ta", 0.1238, 0.9189, 0.6755], ["O", 0.8748, 0.8916, 0.435], ["Ta", 0.7926, 0.0751, 0.8014], ["O", 0.1736, 0.3687, 0.8868], ["O", 0.1676, 0.07, 0.6654], ["Hf", 0.1119, 0.4606, 0.837], ["O", 0.3432, 0.4896, 0.7537], ["O", 0.6841, 0.0181, 0.9631], ["O", 0.6273, 0.7897, 0.7121], ["Ta", 0.8552, 0.9085, 0.4962], ["Hf", 0.6084, 0.1431, 0.5032], ["O", 0.9905, 0.2241, 0.734], ["O", 0.9964, 0.2972, 0.9479], ["O", 0.4555, 0.8718, 0.6424]]}, "definitions": "The barrier for holes is the channel's valence edge less the insulator's, and that for electrons is the insulator's conduction edge less the channel's. By our own rule, the glass's valence edge passes over one filled level for every 20 anions, which in oxides usually puts it 0.2 to 0.7 eV under the highest, and with nitrogen can put it further. Its conduction edge passes over up to as many empty levels that are spread over fewer than ten atoms.", "run_times": ["r²SCAN and HSE06 on the channel's crystal in our DFT code (8 atoms): 44 s on 16 vCPUs (Intel Xeon).", "melt, quench and vibrations of the glass with PET-MAD, 6 runs (104 atoms): 1,465 to 3,469 s each on 4 vCPUs (AMD EPYC, Intel Xeon).", "r²SCAN relaxation of the glass in our DFT code, 6 runs (104 atoms): 164 to 480 s each on 16 vCPUs (AMD EPYC).", "levels of the glass in our DFT code, once with HSE06 and twice with dielectric-dependent PBE0, 6 runs (104 atoms): 425 to 805 s each on 16 vCPUs (AMD EPYC, Intel Xeon).", "melt and quench of the insulator on the channel with PET-MAD, 10 runs (230 atoms): 439 to 1,492 s each on 16 vCPUs (AMD EPYC, Intel Xeon).", "r²SCAN relaxation of the stack in our DFT code, 10 runs (230 atoms): 470 to 697 s each on 16 vCPUs (AMD EPYC, Intel Xeon)."]}